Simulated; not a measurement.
{"formula": "BiMnPa2O8", "space_group": "I-4", "property": "band gap", "method": {"name": "HSE06, without phonons or spin–orbit coupling, but for the values that name the coupling", "program": "dft", "known_error": "In our tests on 44 magnetic insulators of 3d metals, HSE06 missed the measured gap, mostly an edge of absorption, by 0.7 eV on average, and was usually too wide."}, "notes": ["That is with the moments along c, and is only an estimate, since a magnet's band edges may be other states in the two methods.", "Coordinates of k are in the reciprocal axes of the conventional cell.", "The remaining notes are on the crystal's structure and ground state.", "Few compounds of Pa have been made, so a missing competing phase is likelier than usual.", "r²SCAN can choose the wrong magnetic order, or give one to a crystal that really has none."], "caution": "The crystal's structure or ground state is in some doubt; see the notes after the results.", "values": {"band_gap_eV": 1.92, "gap_type": "direct", "valence_top_at": "zone-boundary point k = (0.5, 0.5, 0.5)", "conduction_bottom_at": "zone-boundary point k = (0.5, 0.5, 0.5)", "least_direct_gap_eV": 1.92, "band_gap_with_spin_orbit_eV": 1.87}, "structure": {"cell": {"a": 5.403, "c": 10.886}, "sites": [["Bi", "2a", 0, 0, 0], ["Mn", "2c", 0, 0.5, 0.25], ["Pa", "2b", 0, 0, 0.5], ["Pa", "2d", 0, 0.5, 0.75], ["O", "8g", 0.1886, 0.2938, 0.5936], ["O", "8g", 0.2056, 0.2615, 0.3343]], "relaxed_in": "r²SCAN", "starting_structure": "a calculated one from the Alexandria database"}, "ground_state": {"method": "r²SCAN", "program": "dft", "energy_above_hull_meV_per_atom": 113, "band_gap_eV": 0.62, "band_gap_with_spin_orbit_eV": 0.57, "magnetic_order": "ferromagnetic", "kind_of_order_is_decided_in_this_method": false}, "notes_on_the_results": {"notes": ["Both edges belong to the majority spin.", "The gap with spin–orbit coupling is HSE06's, less the 0.05 eV that the coupling takes from the gap in r²SCAN on this structure.", "The coupling changes the ground state's gap by at most a third, and on average narrows its direct gaps by under a third of the least one, so the bands are taken not to be inverted by it.", "The remaining notes are on the crystal's structure and ground state.", "The magnetic order is undecided, since the lowest states are too close to rank with confidence.", "The gap depends on the order: in r²SCAN and on the same k-points, another state, with opposed spins and no net moment, has a gap that is 0.20 eV wider."]}, "run_times": {"this_property": ["HSE06 single point (12 atoms, 4×4×4 k-mesh, spin-polarised): 2.1 min on 16 vCPUs (Intel Xeon)."]}}